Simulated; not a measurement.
{"formula": "Na4In3RuO8", "space_group": "R-3m", "property": "refractive index and optical absorption", "method": {"name": "r²SCAN by independent particles, moved to HSE06's gap, without excitons, local fields, phonons or spin–orbit coupling", "program": "dft", "known_error": "We have no test on magnets, and in our tests on 54 other crystals with direct gaps over 1.2 eV, it missed the refractive index measured below the gap by 3% on average."}, "notes": ["Spin–orbit coupling, which is left out, may change the gap and this spectrum.", "The onsets share the error of HSE06's gap. In our one test on a magnet of a 4d or 5d metal HSE06's gap was about 2 eV wider than the measured one, and in 44 magnetic insulators of 3d metals it missed by 0.7 eV on average.", "The remaining notes are on the crystal's structure and ground state.", "r²SCAN can choose the wrong magnetic order, or give one to a crystal that really has none."], "caution": "Some of these results are doubtful; see the notes after them.", "values": {"refractive_index_at_long_wavelengths": 1.95, "electronic_permittivity": 3.79, "refractive_index_at_589_nm": 2.08, "refractive_index_at_589_nm_by_polarisation": {"across c": 2.16, "along c": 1.89}, "birefringence_at_long_wavelengths": 0.15, "birefringence_at_589_nm": 0.273, "abbe_number": null, "onset_of_direct_absorption_at_1_per_μm_eV": 2.17, "onset_above_band_gap_eV": 0.37, "onset_of_direct_absorption_at_10_per_μm_eV": 4.65, "direct_absorption_at_589_nm_per_μm": 0.28, "efficiency_of_an_ideal_solar_cell_0.5_μm_thick_by_direct_absorption_percent": 8.7}, "structure": {"cell": {"a": 6.426, "c": 16.119}, "sites": [["Na", "3a", 0, 0, 0], ["Na", "9e", 0.5, 0, 0], ["In", "9d", 0.5, 0, 0.5], ["Ru", "3b", 0, 0, 0.5], ["O", "6c", 0, 0, 0.2391], ["O", "18h", 0.1615, 0.8385, 0.5699]], "relaxed_in": "r²SCAN", "starting_structure": "a calculated one from the Alexandria database"}, "ground_state": {"method": "r²SCAN", "program": "dft", "energy_above_hull_meV_per_atom": 37, "magnetic_order": "ferromagnetic", "kind_of_order_is_decided_in_this_method": false}, "notes_on_the_results": {"notes": ["Every transition is moved up by 1.40 eV, which makes the least direct gap 2.02 eV, as in HSE06. The band gap in HSE06 is 1.80 eV, and without phonons nothing is absorbed between the two. The calculated cell is nearly 4 copies of a smaller one, whose bands it folds together, so the least direct gap here may be an indirect gap of that smaller cell.", "The transition across r²SCAN's least direct gap, at Γ in this cell's folded zone, is forbidden or nearly so: its Kane energy 2|p|²/m is under 0.01 eV. The first transition at that point whose mean Kane energy is 1 eV or more lies 2.65 eV higher.", "Some polarisation reaches 1 per μm at 2.15 eV, and at 2.40 eV all of them do, a spread of 0.25 eV. By axis, it is first reached at 2.15 eV across c and 2.40 eV along c.", "Up to 9 eV, the mean ε₂, smoothed by 0.1 eV, has peaks of 0.56 at 2.3 eV, 1.6 at 4.9 eV and 5.3 at 6.9 eV.", "Light of 589 nm lies above the direct gap, so the index there is the real part of a complex one, which we haven't tested and which can change fast with the wavelength. The mean index doesn't rise from 656 nm to 486, where it is 2.01 and 1.88, so it has no Abbe number.", "Sunlight (AM1.5G) offers 19.7 mA/cm² above the band gap of 1.80 eV, of which a film 500 nm thick on a mirror, with no reflection at its front, absorbs 6.4 by direct transitions. With only the radiative loss of a perfect absorber with that gap, a film's efficiency would be 8.7%. That is as uncertain as the absorption near the edge.", "The shift exceeds the gap that it corrects, so the strength of the absorption near the edge is uncertain. Where that absorption is strong, the index is uncertain too, even at long wavelengths. In a magnet one shift for all transitions is crude, and those within an ion's own shell, which colour many such crystals, are missing.", "HSE06 can hold up moments and open a false gap in a compound of a 4d or 5d metal that is really a metal, as many ruthenates and molybdates are.", "The remaining notes are on the crystal's structure and ground state.", "The magnetic order is undecided, since the lowest states are too close to rank with confidence.", "The gap depends on the order: in r²SCAN and on the same k-points, another state, with opposed spins and no net moment, has a gap that is 0.24 eV wider.", "Without a U, the gap in r²SCAN of a compound with moments on an open d shell can be several times too narrow.", "The ground state leaves out spin–orbit coupling, which is strong on Ru, and can change or remove the moments, and with them the order and any gap."]}, "run_times": {"this_property": ["HSE06 single point with band energies (16 atoms, 50 k-points, bands at 2 k-points, spin-polarised): 66 s on 16 vCPUs (Intel Xeon).", "r²SCAN single point with independent-particle optics (16 atoms, 6×6×6 k-mesh, 119 bands, k·p interpolation between the k-points, spin-polarised): 33 s on 16 vCPUs (Intel Xeon).", "r²SCAN single point with independent-particle optics (16 atoms, 6×6×6 k-mesh, 1 k-point for the optics, 26 empty bands, spin-polarised): 24 s on 16 vCPUs (Intel Xeon).", "Together these used 33 vCPU-minutes."]}}